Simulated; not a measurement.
{"formula": "TiVWMo", "space_group": "F-43m", "property": "plasma frequency and Fermi velocity", "method": {"name": "r²SCAN", "program": "The DFT code and BoltzTraP2 26.3.1", "known_error": "In our tests on 28 metals, its plasma frequencies missed the measured ones by 13% in the median and were mostly too high, most of all in the magnets Fe and FeSn, at 1.7 and 2.6 times the measured."}, "notes": ["BoltzTraP2 interpolated the bands from 169 irreducible k-points. The sums over the Fermi surface are at 300 K, without spin–orbit coupling, averaged over magnetic domains. The plasma frequency is Drude's, unscreened. All electrons are taken to have one mean free path λ, which isn't calculated. Correlations that make electrons heavier are left out.", "These are the figures of the magnetic order that is given, and can change much with that order.", "The remaining notes are on the crystal's structure and ground state.", "r²SCAN can give a metal moments that are too large, or that the real one lacks, and can choose the wrong order."], "caution": "The crystal's structure or ground state is in some doubt; see the notes after the results.", "values": {"plasma_frequency_eV": 4.47, "rms_fermi_velocity_1e5_m_per_s": 3.8, "resistivity_times_mean_free_path_1e-16_ohm_m2": 10.1}, "structure": {"cell": {"a": 6.267}, "sites": [["Ti", "4a", 0, 0, 0], ["V", "4c", 0.25, 0.25, 0.25], ["W", "4b", 0.5, 0.5, 0.5], ["Mo", "4d", 0.75, 0.75, 0.75]], "relaxed_in": "r²SCAN", "starting_structure": "a calculated one from the Alexandria database"}, "ground_state": {"method": "r²SCAN", "program": "dft", "energy_above_hull_meV_per_atom": 30, "magnetic_order": "antiferromagnetic"}, "notes_on_the_results": {"notes": ["On their own k-mesh, these sums have 0.81 states per eV and atom at the Fermi level.", "The remaining notes are on the crystal's structure and ground state.", "In its magnetic order, a distortion strains the crystal by up to 0.4%, which is averaged out in the structure that is given."]}, "run_times": {"this_property": ["r²SCAN single point with band energies, 3 runs (8 atoms, 1,728 k-points, spin-polarised): from 24 s (bands at 88 k-points) to 37 s (bands at 320 k-points) on 16 vCPUs (AMD EPYC), summing to 86 s.", "BoltzTraP2, band interpolation and Boltzmann transport, 2 runs (8 atoms, 14 bands): 11 s (88 irreducible k-points) and 11 s (169 irreducible k-points) on 4 vCPUs (AMD EPYC).", "Together these used 24 vCPU-minutes."]}}